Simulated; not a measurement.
{"formula": "Ca2PbCdCl8", "space_group": "P2/m", "property": "refractive index and optical absorption", "method": {"name": "r²SCAN with spin–orbit coupling, by independent particles, with the shift that would give HSE06's gap without the coupling, and without excitons, local fields or phonons", "program": "dft", "known_error": "In our tests it missed 15 measured gaps of compounds of Tl, Pb or Bi by 0.4 eV on average, mostly too low, and eight refractive indices were 4% too high."}, "notes": ["Each transition is smeared by 0.1 eV, which limits how well an onset is placed.", "In our tests on five halides of Tl or Pb, HSE06's gap with the coupling was 0.4 to 1.0 eV narrower than the measured one.", "The remaining notes are on the crystal's structure and ground state.", "Without spin–orbit coupling, the gap in r²SCAN+rVV10 of a halide of Tl or Pb is typically about 10% too narrow.", "With spin–orbit coupling a gap in r²SCAN+rVV10 is usually too narrow, so it needn't be nearer the real one than the gap without."], "structure": {"cell": {"a": 6.174, "b": 8.303, "c": 6.455, "beta": 90.13}, "sites": [["Ca", "2i", 0, 0.2581, 0], ["Pb", "1g", 0.5, 0, 0.5], ["Cd", "1h", 0.5, 0.5, 0.5], ["Cl", "2m", 0.2338, 0, 0.8609], ["Cl", "2n", 0.2465, 0.5, 0.8363], ["Cl", "4o", 0.2574, 0.2706, 0.3446]], "relaxed_in": "r²SCAN+rVV10", "starting_structure": "a calculated one from the Alexandria database"}, "values": {"refractive_index_at_long_wavelengths": 1.83, "electronic_permittivity": 3.35, "refractive_index_at_589_nm": 1.87, "refractive_index_at_589_nm_by_polarisation": {"at 42° from a": 1.84, "at 42° from c": 1.87, "along b": 1.91}, "birefringence_at_long_wavelengths": 0.055, "birefringence_at_589_nm": 0.061, "abbe_number": 26, "onset_of_direct_absorption_at_1_per_μm_eV": 4.53, "onset_above_band_gap_eV": 0.14, "onset_of_direct_absorption_at_10_per_μm_eV": 4.56, "direct_absorption_at_589_nm_per_μm": 0, "efficiency_of_an_ideal_solar_cell_0.5_μm_thick_by_direct_absorption_percent": 0.0}, "ground_state": {"method": "r²SCAN+rVV10", "program": "dft", "energy_above_hull_meV_per_atom": 36, "magnetic_order": "none"}, "notes_on_the_results": {"notes": ["Every transition is moved up by 0.59 eV, which without the coupling would make the least direct gap 5.20 eV, as in HSE06. The coupling narrows r²SCAN's least direct gap by 0.67 eV, to 3.94 eV, which the shift makes 4.53 eV. It narrows r²SCAN's band gap by 0.59 eV, and the same change turns the 4.97 eV in HSE06 into 4.38 eV.", "Up to 12 eV, the mean ε₂, smoothed by 0.1 eV, has peaks of 1.8 at 4.8 eV, 3.1 at 6.2 eV, 4.9 at 8.0 eV and 3.2 at 10.3 eV.", "Without the coupling, by the same functional and shift, absorption would reach 1 per μm at 5.20 eV, which is 0.23 eV above its band gap of 4.97 eV; the index at 589 nm would be 1.85; the Abbe number would be 30.4; a film's efficiency would be 0.0%."]}, "run_times": {"this_property": ["r²SCAN single point, 2 runs (12 atoms): 9 s (36 k-points) and 21 s (108 k-points) on 4 vCPUs (Intel Xeon).", "r²SCAN single point with band energies (12 atoms, 36 k-points, bands at 73 k-points): 5 s on 16 vCPUs (AMD EPYC).", "r²SCAN single point with band energies, 2 runs (12 atoms, 36 k-points): 9 s (bands at 10 k-points) and 17 s (bands at 45 k-points) on 4 vCPUs (Intel Xeon).", "HSE06 single point with band energies (12 atoms, 3×3×3 k-mesh, bands at 9 k-points): 10 s on 16 vCPUs (AMD EPYC).", "r²SCAN+SOC single point with band energies (12 atoms, 36 k-points, with a search for the band edges over many further k-points): 8 s on 16 vCPUs (AMD EPYC).", "r²SCAN+SOC single point with independent-particle optics (12 atoms, 32 k-points, 864-point k-mesh for the optics, 250 bands): 8.3 min on 16 vCPUs (Intel Xeon).", "r²SCAN single point with independent-particle optics (12 atoms, 32 k-points, 864-point k-mesh for the optics, 125 bands): 61 s on 16 vCPUs (Intel Xeon).", "r²SCAN single point with independent-particle optics (12 atoms, 60 k-points, 125 bands, k·p interpolation between the k-points): 78 s on 4 vCPUs (Intel Xeon).", "Together these used 2.7 vCPU-hours."]}}